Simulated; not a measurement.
{"fragment": "Hf(CH3NCH2)(N(CH3)2)2Cp", "formula": "HfC11H22N3", "abbreviations": {"Cp": "cyclopentadienyl, C5H5"}, "face": "HfSi(210)", "about": "Part of a network of reactions for the thermal atomic layer deposition of HfSi on itself. The slab was cut from the crystal at rev-vdW-DF2's lattice (a = 6.878, b = 3.778, c = 5.234 Å), and is 6.0 Å thick, with its lowest 42% of atoms held and Si outermost. In rev-vdW-DF2 it had the lowest surface energy of 39 endings of 9 low-index faces that aren't polar, each in its smallest cell, at chemical potentials midway between those of the film's equilibria with its two neighbouring solids. In rev-vdW-DF2's tests of this slab with Cl, CO and an adatom, a finer k-mesh than the energies' moved an energy of adsorption by up to 0.004 eV (0.2%), a wider cell (where the site was the same) by 0.009 eV (0.5%), and more held layers by 0.07 eV (4.1%), where the percentages are of those energies' mean size.", "method": "Plane-wave PAW DFT. rev-vdW-DF2 made the structures and vibrations, from starts that learned potentials proposed, and r²SCAN+rVV10, optB88-vdW and RPBE are single points on those structures. optB88-vdW is close kin to rev-vdW-DF2, so their agreement shows little, and RPBE has no dispersion, so it binds large fragments too weakly. A star marks what is adsorbed. Each fragment is alone in its cell on a clean face, where a film that grows is crowded and rough. Energies are electronic, with no zero-point energy unless they say so. The slab is Hf48Si48, with its lowest 40 atoms held, in a cell of 2.14 nm² by 25 Å, with a dipole correction. Its k-mesh is 2×2 shifted for structures and 2×2 shifted for energies, which are extrapolated from a Gaussian smearing of 0.2 eV. Each energy had a search for lower electronic states. rev-vdW-DF2's also tested for a magnet, and the other methods have spin only where it found one. Free molecules and solids were relaxed in rev-vdW-DF2 too, in cells and meshes of their own, and each method has one cutoff for them and the slab. Atoms count as bonded within 1.22 times the sum of their covalent radii plus 0.1 Å, and hollows of different stacking aren't told apart. Wavenumbers are with the slab held still, so by the reduced mass the stretch of a bond to one of its atoms is too low, by up to about half where that atom is much the lighter.", "search": "The learned potential PET-MAD relaxed 112 starts, which were made by docking it at random sites. It then tried 96 changes to the lowest. Another learned potential relaxed 144 more starts. DFT relaxed 5 of the proposed structures.", "known_errors": ["Against 9 binding energies of H, O and small molecules on Ru, Rh and Ir, derived from measurements, the mean absolute error was 0.33 eV (29% of the mean size) in rev-vdW-DF2, 0.49 (43%) in r²SCAN+rVV10, 0.33 (29%) in optB88-vdW and 0.29 (25%) in RPBE. In rev-vdW-DF2, all of them were too strong. RPBE's error is mostly that of NH₃ and two alkanes, which it binds too weakly or not at all. In rev-vdW-DF2, 7 differences between them of over 0.2 eV (0.61 on average) were 25% off, and 100% had the right sign. So rev-vdW-DF2 missed our pass mark (0.2 eV and 25%, with differences under 50% off and 85% right in sign). Trends between faces are barely tested. No measured case had a halogen, a precursor or a large ligand, or was on Mo or a compound.", "In all 26 whole reactions that were checked against tabulated enthalpies (of metal halides, carbonyls and RuO₄), all four methods put the way from the gaseous precursor to the film too far uphill, by a mean 1.6 to 1.9 eV a molecule (47% to 57% of the mean size). Their spread doesn't show this error, and how it's shared among the steps is unknown.", "A random 75 early fragments were searched again, about three times as hard and from another seed. In rev-vdW-DF2 that found a state over 0.1 eV lower (3% of a mean formation energy) in 6 of them, by at most 0.8 eV. The larger ones among them had had about 50 to 65 starts on PET-MAD, where later ones have 112."], "first_starts_that_became_something_else_on_PET-MAD": {"Hf(CH3NCH2)(N(CH3)2)(Cp)* + N(CH3)2*": 10, "Hf(N(CH3)2)2(Cp)* + CH3NCH2*": 9, "Hf(CH3NCH2)(N(CH3)2)2* + (Cp)*": 2}, "formation_energy_eV": {"reaction": "Hf(solid) + 11 CH4(g) + 3 NH3(g) → Hf(CH3NCH2)(N(CH3)2)2(Cp)* + 15.5 H2(g)", "rev-vdW-DF2": 7.28, "r²SCAN+rVV10": 8.41, "optB88-vdW": 6.88, "RPBE": 12.28, "range": "5.40 eV, 62% of their mean size (1.53 eV without RPBE)", "signs": "agree"}, "in_rev-vdW-DF2": {"bonded": "Hf to 2 Hf and 1 Si; C to 2 Hf; H to 1 Hf; N to 1 Hf (×2)", "bonds_to_the_slab_Å": {"Hf1–Si(s)": [2.73], "Hf1–Hf(s)": [3.74, 3.77], "C2–Hf(s)": [2.42, 2.51], "H3–Hf(s)": [2.26], "N5–Hf(s)": [2.29], "N14–Hf(s)": [2.27]}, "own_bonds_Å": {"Hf1–N5": 2.35, "C2–N5": 1.45, "N5–C6": 1.49, "Hf1–N14": 2.44, "C10–N14": 1.48, "N14–C15": 1.49, "Hf1–N23": 2.06, "C19–N23": 1.46, "N23–C24": 1.45, "Hf1–C28": 2.52, "Hf1–C30": 2.49, "C28–C30": 1.42, "Hf1–C32": 2.48, "C30–C32": 1.42, "Hf1–C34": 2.52, "C32–C34": 1.41, "Hf1–C36": 2.53, "C28–C36": 1.43, "C34–C36": 1.41}, "bader_charge_e": -0.6, "bader_charges_e": {"Hf1": 2.11, "C2": -0.1, "N5": -1.17, "C6": 0.31, "C10": 0.29, "N14": -1.19, "C15": 0.28, "C19": 0.31, "N23": -1.13, "C24": 0.36, "C28": -0.14, "C30": -0.15, "C32": -0.23, "C34": -0.14, "C36": -0.14}, "work_function_eV": {"clean": 4.4, "with_it": 3.64}, "d_band_centre_of_the_bonded_atoms_when_clean_eV": 1.4, "largest_move_of_a_slab_atom_Å": 0.28, "wavenumbers_cm-1": "44 50 53 80 82 92 112 120 145 148 155 163 187 193 199 208 215 218 243 250 259 279 285 315 318 327 339 353 362 394 428 445 490 519 565 595 601 678 791 809 826 832 851 868 878 892 929 933 991 1003 1010 1018 1037 1043 1061 1062 1068 1081 1091 1099 1112 1118 1129 1134 1153 1180 1185 1227 1235 1361 1376 1378 1380 1387 1402 1405 1413 1418 1422 1424 1426 1437 1439 1441 1443 1445 1447 1454 1458 2710 2856 2863 2872 2876 2886 2900 2901 2905 2921 2926 2936 2956 2968 2997 3014 3052 3059 3133 3138 3149 3185", "poses_and_their_eV_above_it_on_the_structures_mesh": [["Hf to 2 Hf and 1 Si; C to 2 Hf; H to 1 Hf; N to 1 Hf (×2)", 0.0], ["Hf to 1 Hf and 1 Si; C to 2 Hf; H to 1 Hf; N to 1 Hf (×2)", 0.11], ["Hf to 1 Hf and 1 Si; C to 2 Hf; H to 1 Hf; N to 1 Hf (×2)", 0.33], ["Hf to 1 Hf and 1 Si; C to 2 Hf; N to 1 Hf (×2)", 0.35]], "structure_Å": "Hf1 0.00 0.00 2.50; C2 -3.01 0.58 1.29; H3 -2.64 1.63 1.43; H4 -4.06 0.57 1.64; N5 -2.24 -0.45 1.96; C6 -3.08 -1.06 3.02; H7 -4.11 -1.21 2.67; H8 -3.10 -0.40 3.91; H9 -2.69 -2.04 3.33; C10 3.18 1.19 2.80; H11 3.03 0.98 3.87; H12 3.85 2.07 2.72; H13 3.72 0.35 2.33; N14 1.91 1.47 2.10; C15 1.49 2.81 2.59; H16 2.27 3.56 2.37; H17 0.57 3.15 2.09; H18 1.31 2.79 3.68; C19 -1.46 2.32 3.58; H20 -1.09 3.26 4.05; H21 -2.53 2.22 3.82; H22 -1.37 2.47 2.49; N23 -0.69 1.17 4.04; C24 -0.70 1.14 5.49; H25 -0.25 2.07 5.90; H26 -1.73 1.09 5.89; H27 -0.14 0.29 5.89; C28 -0.10 -1.79 4.26; H29 -0.87 -1.71 5.04; C30 -0.25 -2.43 3.01; H31 -1.12 -2.95 2.63; C32 0.96 -2.28 2.30; H33 1.22 -2.76 1.35; C34 1.88 -1.57 3.12; H35 2.90 -1.35 2.85; C36 1.21 -1.25 4.33; H37 1.65 -0.69 5.16; Hf(s) 2.22 1.44 -0.15; Hf(s) -2.33 -1.20 -0.21; Si(s) -0.30 0.54 -0.17; Hf(s) -2.72 1.91 -0.81"}, "run_times": ["a search for a fragment's poses with the learned potential PET-MAD (133 atoms): 1,398 s on 16 vCPUs (AMD EPYC).", "relaxations with a learned potential, and not DFT (133 atoms): 36 s on one shared H100.", "rev-vdW-DF2 relaxation of a slab, 6 runs (96 to 133 atoms): 89 to 1,606 s each on 16 vCPUs (AMD EPYC, Intel Xeon).", "rev-vdW-DF2 single point on a slab, with a search for lower electronic states, 3 runs (96 to 133 atoms): 130 to 539 s each on 16 vCPUs (AMD EPYC, Intel Xeon).", "r²SCAN+rVV10 single point on a slab, with a search for lower electronic states, 2 runs (96 to 133 atoms): 246 to 327 s each on 16 vCPUs (AMD EPYC, Intel Xeon).", "optB88-vdW single point on a slab, with a search for lower electronic states, 2 runs (96 to 133 atoms): 138 to 427 s each on 16 vCPUs (Intel Xeon).", "RPBE single point on a slab, with a search for lower electronic states, 2 runs (96 to 133 atoms): 66 to 98 s each on 16 vCPUs (AMD EPYC).", "rev-vdW-DF2 force constants of an adsorbate by finite differences in the DFT code, 7 runs (133 atoms): 1,516 to 3,221 s each on 16 vCPUs (AMD EPYC, Intel Xeon)."]}